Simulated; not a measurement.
{"formula": "Y3IrO6", "space_group": "R-3", "property": "point defect", "of": {"defect": "O vacancy", "site": ["O", "18f", 0.0366, 0.2094, 0.4017]}, "method": {"name": "HSE06 supercell at one k-point, with the atoms held where r²SCAN left them after a search in PBEsol, and corrected for its size", "program": "VASP 6.6.1, with our DFT code for the band gap and the permittivities, and pydefect 0.10.1 for the correction", "known_error": "Seven anion vacancies' levels were 0.5 eV from measured ones on average."}, "notes": ["Charges from +2 to −2 were calculated, in a supercell of 60 atoms whose images lie 9.7 Å apart. There, at one mean-value k-point, away from Γ, VASP relaxed twelve defect structures with PBEsol, and then, with r²SCAN, the best at each charge that the defect held. A relaxation stops, often at its first step in the second functional, once it is predicted to gain under 4 meV more in the first or 8 meV in the second, and that gain is counted. One that runs out of steps may have up to 50 meV left. The size correction (after Kumagai and Oba) uses a static permittivity of 13.2 to 13.6 by axis. Of two sites it is on the one that is lowest at a charge of +2, by 0.03 eV in PBEsol. Its other charges were started only there, and on another site its levels may differ.", "Only the nearest neighbours are listed, so longer bonds may be left out.", "In such a compound of Ir, HSE06's gap may be too wide as well as too narrow, and the levels' depths err with it.", "The remaining notes are on the crystal's structure and ground state.", "In our tests on compounds of Rh, Ir, Pd, Pt or Au with oxygen or a halogen, the gap in r²SCAN was typically 30 to 50% narrower than HSE06's, which may itself be too wide.", "With spin–orbit coupling a gap in r²SCAN is usually too narrow, so it needn't be nearer the real one than the gap without."], "caution": "Some of these results are doubtful; see the notes after them.", "structure": {"cell": {"a": 9.669, "c": 9.996}, "sites": [["Y", "18f", 0.0464, 0.267, 0.1865], ["Ir", "3a", 0, 0, 0], ["Ir", "3b", 0, 0, 0.5], ["O", "18f", 0.0305, 0.197, 0.8939], ["O", "18f", 0.0366, 0.2094, 0.4017]], "relaxed_in": "r²SCAN", "starting_structure": "a calculated one from the Alexandria database"}, "values": {"host_band_gap_eV": 3.85, "stable_charges": null, "transition_levels": [{"charges": "+1/0", "above_valence_band_eV": 0.86, "below_conduction_band_eV": 2.99}, {"charges": "0/-2", "above_valence_band_eV": null, "below_conduction_band_eV": null}]}, "ground_state": {"method": "r²SCAN", "program": "our DFT code", "energy_above_hull_meV_per_atom": 78, "magnetic_order": "none"}, "notes_on_the_results": {"notes": ["VASP then ran HSE06 on four of the defect's structures and on the perfect cell, with the atoms held. Those are the states that were stable in r²SCAN or might become so, and the hybrid hasn't tested any other charge. The valence-band top is the perfect cell's highest level, moved by r²SCAN's step from its k-point to the true top, and the gap of 3.9 eV is HSE06's by our DFT code. These values leave out spin–orbit coupling, which narrows the ground state's gap by 0.21 eV.", "The study in r²SCAN has these doubts. At a charge of −2, but for the move of the conduction-band bottom to HSE06's, electrons are bound hardly more deeply than in the perfect crystal, if at all, and may lie on the host. So that charge isn't counted. Whether a charge more negative than 0 is stable isn't known, since that turns on an energy that this method can't give. The hybrid ran only on its structures, so a level beside a charge of −2 isn't settled here either.", "As the Fermi level rises through the gap, the defect's charge seems to go from +1 to 0, then −2. (+1/0) lies 0.86 eV above the valence-band top and 2.99 eV below the conduction-band bottom. (0/−2) isn't settled, and came out 2.07 eV above the valence-band top and 1.78 eV below the conduction-band bottom. It takes more than one electron at once (negative U), and there the charge −1 lies 0.46 eV higher.", "Counting from the valence-band top, the study from r²SCAN's energies, in the same gap, has (+1/0) at 0.90 eV; (0/−2) at 2.03 eV. Not all of that study's levels are settled.", "At a charge of +1, with one unpaired electron and 81% of the atoms' spin on one Ir, its nearest Ir (at first 2.11 Å away) moves about 0.3 Å inwards, and its 3 nearest Y (at first 2.21 to 2.33 Å away) move about 0.1 Å outwards. At a charge of 0, its nearest Ir (at first 2.11 Å away) moves about 0.45 Å inwards, and its 3 nearest Y (at first 2.21 to 2.33 Å away) move by up to 0.2 Å outwards and 0.1 Å inwards. At a charge of −2, one O atom nearby moves 1.6 Å, to lie between two empty sites, and then has 4 Y at 2.11 to 2.52 Å."]}, "run_times": {"this_property": ["Our DFT code, r²SCAN single point (20 atoms, 54 k-points): 11 s on 4 vCPUs (Intel Xeon 6975P-C).", "Our DFT code, HSE06 single point with band energies (20 atoms, 54 k-points, bands at 1 k-point): 72 s on 16 vCPUs (AMD EPYC).", "Our DFT code, r²SCAN single point with band energies (20 atoms, 81 k-points, bands at 4 k-points): 7 s on 4 vCPUs (AMD EPYC).", "Our DFT code, r²SCAN DFPT Γ-point phonons, permittivity and Born charges with their ground state (20 atoms, 54 k-points, further k-points of its own for the field's response): 2.7 min on 4 vCPUs (Intel Xeon 6975P-C).", "pydefect, finite-size charge corrections, 15 runs: 1 to 3 s each on 4 vCPUs (AMD EPYC), summing to 32 s.", "Its runs, timed or not, include those on the perfect crystal, and the semilocal search for the defect's structures."]}}